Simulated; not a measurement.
{"formula": "NH4Cl", "space_group": "P-43m", "property": "the elastic constants, and the bulk, shear and Young's moduli", "method": {"name": "small strains, starting from the crystal as relaxed in r²SCAN+rVV10", "program": "our DFT code", "run_in": "r²SCAN+rVV10", "as_run": ["Our DFT code strained the relaxed crystal, in r²SCAN+rVV10."], "in_general": "The cell is strained slightly along each independent direction, its atoms are relaxed, and the elastic constants are read from the stresses, in the ground state's own method and magnetic order. The moduli are Hill's means for a dense polycrystal at 0 K. They say how a perfect crystal gives at first, and nothing of when it yields or breaks. Our DFT code, VASP or ABINIT gives the forces and stresses, and our own scripts fit the constants to them. Outside our DFT code they also relax the atoms, and they correct VASP's stress for its cutoff.", "caveats": ["The moduli of chains, molecules or separate atoms can depend strongly on how dispersion forces are treated. In our tests on seven such crystals, rVV10 multiplied r²SCAN's bulk modulus by 1.0 to 2.1, most in a noble gas and least in those with hydrogen bonds.", "At room temperature it is cubic, with its NH₄ ions in two orientations at random. This is the cubic form that it takes when cold, in which they all have the same."]}, "notes": ["Our DFT code strained the relaxed crystal, in r²SCAN+rVV10.", "The moduli of chains, molecules or separate atoms can depend strongly on how dispersion forces are treated. In our tests on seven such crystals, rVV10 multiplied r²SCAN's bulk modulus by 1.0 to 2.1, most in a noble gas and least in those with hydrogen bonds."], "structure": {"cell": {"a": 3.798}, "sites": [["N", "1a", 0, 0, 0], ["H", "4e", 0.157, 0.157, 0.157], ["Cl", "1b", 0.5, 0.5, 0.5]], "relaxed_in": "r²SCAN+rVV10", "starting_structure": "a calculated one from the Materials Project"}, "values": {"bulk_modulus_in_GPa": 29, "shear_modulus_in_GPa": 16, "Young's_modulus_in_GPa": 40}, "notes_on_the_results": {"notes": ["Elastic constants in GPa (atoms relaxed under strains of about 1%): C₁₁ = 50.0, C₁₂ = 18.5, C₄₄ = 15.8.", "A polycrystal, by Hill's mean: bulk modulus 29.0 GPa, shear modulus 15.8 GPa, Young's modulus 40.0 GPa, Poisson's ratio 0.27."]}, "run_times": {"this_calculation": ["Our DFT code, r²SCAN+rVV10 relaxation in a fixed cell for the elastic constants, 2 runs (6 atoms, 500 k-points, 5 steps): 7 to 12 s each on 4 vCPUs."]}}